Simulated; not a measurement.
{"series": "Zn in place of Ga at the dislocations of GaP", "what_changes": "the dislocation", "about": "These values are gathered from the members' own records, and the series may have further members that aren't given here. A pair of members is compared in the methods that have both. The methods disagree on it if two put it in opposite orders, each by more than any stated margin, and it's otherwise too close to tell if one is within that margin. Signs are counted likewise. A percentage is null where the mean size is within the margin. Agreement between methods doesn't show that they're right.", "quantities": [{"quantity": "the binding energy at the best place found, with the Fermi level at mid-gap unless a note says otherwise, in eV (positive for attraction)", "methods_and_checks": ["Plane-wave PAW DFT, on periodic arrays of dislocations 1 to 4 nm apart. r²SCAN relaxed the structures, and the other methods are single points. This kind of calculation missed its small check against measurements. In Si, r²SCAN binds neutral O 44% and neutral B 90% more strongly than measured, and neutral Au 53% more weakly, though measurements average over sites. A weaker check of sites, mostly against images of nitride alloys, passed with 9 of 10: in eight cases in GaN, AlN and diamond (four from one experiment) r²SCAN puts the solute on the observed side of the core, as its size alone would, and in GaN it picks the dislocation that gathers more Al, but not the one that gathers more Mg. Binding energies in other hosts, and the charge levels, are unchecked."], "members": [{"member": "90° Shockley partial (Ga core; double period)", "note": "Its charge is +1 at the core and −1 in the perfect crystal. Its record lists doubts.", "dielectric-dependent r²SCAN hybrid": 0.01}, {"member": "90° Shockley partial (P core; double period)", "note": "Its charge is −1 at the core and −1 in the perfect crystal. In r²SCAN the clean cell would itself take up charge at that Fermi level, so the neutral line isn't the true reference there. Its record lists other doubts."}, {"member": "30° Shockley partial (Ga core)", "note": "Its charge is +1 at the core and −1 in the perfect crystal. Its record lists doubts.", "r²SCAN": -0.06, "dielectric-dependent r²SCAN hybrid": 0.06}, {"member": "30° Shockley partial (P core)", "note": "Its charge is −1 at the core and −1 in the perfect crystal. Its record lists doubts.", "r²SCAN": 0.41, "HSE06": 0.45, "dielectric-dependent r²SCAN hybrid": 0.44}, {"member": "perfect 60° dislocation (Ga core)", "note": "Its charge is −1 at the core and −1 in the perfect crystal. Its record lists doubts.", "r²SCAN": 0.37, "HSE06": 0.43, "dielectric-dependent r²SCAN hybrid": 0.4}, {"member": "perfect 60° dislocation (P core)", "note": "Its charge is −1 at the core and −1 in the perfect crystal. Its record lists doubts.", "r²SCAN": 0.24, "HSE06": 0.27, "dielectric-dependent r²SCAN hybrid": 0.26}, {"member": "Lomer edge dislocation (Ga core)", "note": "Its charge is −1 at the core and −1 in the perfect crystal. Its record lists other doubts.", "r²SCAN": 0.06, "HSE06": 0.07, "dielectric-dependent r²SCAN hybrid": 0.06}, {"member": "Lomer edge dislocation (P core)", "note": "Its charge is −1 at the core and −1 in the perfect crystal. Its record lists doubts.", "r²SCAN": 0.77, "HSE06": 0.84, "dielectric-dependent r²SCAN hybrid": 0.82}, {"member": "perfect screw dislocation (glide set)", "note": "Its charge is −1 at the core and −1 in the perfect crystal.", "r²SCAN": 0.26, "HSE06": 0.3, "dielectric-dependent r²SCAN hybrid": 0.29}]}]}